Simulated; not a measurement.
{"formula": "VF4", "space_group": "C2/m", "property": "effective masses", "method": {"name": "r²SCAN+U+rVV10 without spin–orbit coupling or phonons, as the bare bands' conductivity masses, averaged over each edge's carriers at 300 K", "program": "The DFT code and BoltzTraP2 26.3.1"}, "notes": ["A carrier's mass is the harmonic mean over directions.", "The distance to the next band is the least at one k-point, among the states within 0.1 eV of the edge.", "A density-of-states mass is that of one band with both spins which would hold as many carriers.", "The moments are held in their order, which a real crystal may have lost at 300 K. Another order, even of nearly the same energy, can halve or double a heavy mass.", "Values are capped at 50 mₑ. A heavier mass is only rough, and the interpolation's noise can make it far too light.", "These masses can depend strongly on the U, and with the same U two codes differed by a quarter in one of our tests. Real carriers in such a crystal may hop as small polarons, which are left out.", "Coordinates of k are in the reciprocal axes of the conventional cell.", "The remaining notes are on the crystal's structure and ground state.", "In our tests on five chlorides and bromides, the gap in r²SCAN with a U was up to 1.5 eV too narrow. We have tested no fluoride, whose gap may be several eV too narrow.", "r²SCAN+U+rVV10 can choose the wrong magnetic order, or give one to a crystal that really has none.", "A U can give moments to a compound with one d electron that really has none, as it does the metal SrVO₃, and VO₂, whose ions really pair."], "caution": "Some of these results are doubtful; see the notes after them.", "values": {"electron_mass_mₑ": 24, "electron_masses_by_direction_mₑ": {"at 11° from the normal to the ab plane": 16, "along b": 23, "at 11° from a": "over 50"}, "electron_density_of_states_mass_mₑ": 20, "effective_density_of_conduction_states_at_300_K_per_cm3": 2.2e+21, "conduction_bottom_at": "zone-boundary point k = (0.5, 0.5, −0.5)", "distance_to_the_next_conduction_band_of_its_spin_eV": 0.0, "distance_to_the_conduction_bottom_of_the_other_spin_eV": 0.72, "hole_mass_mₑ": 8.3, "hole_masses_by_direction_mₑ": {"along b": 2.8, "at 19° from [10−1]": "over 50", "at 24° from [101]": "over 50"}, "hole_density_of_states_mass_mₑ": 19, "effective_density_of_valence_states_at_300_K_per_cm3": 2.2e+21, "valence_top_at": "near k = (0.01, 0.18, 0.49)", "distance_to_the_next_valence_band_of_its_spin_eV": 1.88, "distance_to_the_valence_top_of_the_other_spin_eV": 2.03}, "structure": {"cell": {"a": 9.806, "b": 3.018, "c": 4.617, "beta": 116.52}, "sites": [["V", "2a", 0, 0, 0], ["F", "4i", 0.1173, 0, 0.4125], ["F", "4i", 0.3882, 0, 0.051]], "relaxed_in": "r²SCAN+U+rVV10 (U = 1 eV on V)", "starting_structure": "a calculated one from the Materials Project"}, "ground_state": {"method": "r²SCAN+U+rVV10", "program": "dft", "energy_above_hull_meV_per_atom": 52, "magnetic_order": "ferromagnetic", "kind_of_order_is_decided_in_this_method": false}, "notes_on_the_results": {"notes": ["Electrons, whose edge lies at the zone-boundary point k = (0.5, 0.5, −0.5): 16.1 mₑ at 11° from the normal to the ab plane, 23.1 along b and 52 at 11° from a, with a harmonic mean of 24.1. Their density-of-states mass, that of one band with both spins which would hold as many carriers as all their valleys do, is 19.7 mₑ. At the edge's own wavevector, the next band of its spin lies 0.12 eV higher. Among the states within 0.1 eV of the edge, that vertical distance falls to zero. The other spin's edge lies about 0.72 eV higher.", "Holes, whose edge lies at a point near k = (0.01, 0.18, 0.49): 2.81 mₑ along b, 200 at 19° from [10−1] and 430 at 24° from [101], with a harmonic mean of 8.26. Their density-of-states mass, that of one band with both spins which would hold as many carriers as all their valleys do, is 19.5 mₑ. At the edge's own wavevector, the next band of its spin lies 2.11 eV lower. Among the states within 0.1 eV of the edge, that vertical distance falls to about 1.88 eV. The other spin's edge lies about 2.03 eV lower.", "HSE06 puts the valence top near k = (0.52, 0.19, −0.52), so the holes' masses may differ from these.", "The gap of these bands, 2.21 eV, is well under HSE06's, 4.07, but HSE06 can overstate the gaps of such compounds, so either may be the nearer.", "The remaining notes are on the crystal's structure and ground state.", "The crystal's relaxation began in space group Pc with 10 atoms in the primitive cell, and ended within 0.03 Å of the higher symmetry of space group C2/m.", "The crystal lies 52 meV per atom above another structure of this formula, a measured one (COD 1539645) in space group P2_1/c.", "The magnetic order is undecided, since the lowest states are too close to rank with confidence."], "on_the_method": {"known_error": "We have no test on magnets or on bands as narrow as its electrons' and holes', whose masses depend strongly on the functional and the U, and whose real carriers often hop as small polarons."}}, "run_times": {"this_property": ["r²SCAN+U+rVV10 single point with band energies, 4 runs (5 atoms, 640 k-points, spin-polarised): from 6 s (bands at 305 k-points) to 13 s (bands at 320 k-points) on 16 vCPUs, summing to 37 s.", "r²SCAN+U+rVV10 single point with band energies, 2 runs (5 atoms, 640 k-points, spin-polarised): 28 s (bands at 14 k-points) and 30 s (bands at 1 k-point) on 4 vCPUs (Intel Xeon).", "BoltzTraP2, band interpolation and Boltzmann transport (5 atoms, 3 bands, 500 irreducible k-points): 14 s on 4 vCPUs (AMD EPYC).", "Together these used 15 vCPU-minutes."]}}